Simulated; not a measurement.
{"formula": "Ru2TiGe", "space_group": "Fm-3m", "property": "an error bar on a formation energy", "method": {"name": "BEEF-vdW's ensemble, starting from the crystal as relaxed in r²SCAN", "program": "VASP 6.6.1", "settings": {"compare": "elements"}, "run_in": "BEEF-vdW", "as_run": ["Energies in BEEF-vdW, by VASP. Each spread is one standard deviation over its ensemble of functionals, with the structures and densities held.", "The crystal was relaxed again in BEEF-vdW, without spin, as its ground state had no moments, and its volume grew by 2.7%."], "by_quantity": ["formation energy: BEEF-vdW, with its ensemble's spread"], "in_general": "The crystal, its elements and competing phases are relaxed in BEEF-vdW, which has an ensemble of variants (Wellendorff et al., 2012). All variants are GGAs with the same dispersion, so their spread misses shared errors. Of our 124 nonmagnetic compounds, 65% had a measured enthalpy within one spread. BEEF-vdW's formation enthalpies averaged 0.18 eV per atom too shallow for insulators, 0.12 for carbides, nitrides and borides, and about right for intermetallics. VASP gives the energies, their parts, forces and stresses, and ASE makes the ensemble's members from the parts. Our own scripts step the structures to their minima, take differences between phases, and work out the members' spread and shares."}, "notes": ["Energies in BEEF-vdW, by VASP. Each spread is one standard deviation over its ensemble of functionals, with the structures and densities held.", "It wasn't set against any competing phase."], "values": {"formation_energy_in_BEEF-vdW_in_eV_per_atom": -0.686, "spread_of_the_formation_energy_over_BEEF-vdW's_ensemble_in_eV_per_atom": 0.085}, "structure": {"cell": {"a": 6.039}, "sites": [["Ru", "8c", 0.25, 0.25, 0.25], ["Ti", "4a", 0, 0, 0], ["Ge", "4b", 0.5, 0.5, 0.5]], "relaxed_in": "r²SCAN", "starting_structure": "a calculated one from the Materials Cloud three-dimensional crystals database, as copied in the data set Massive Atomic Diversity"}, "notes_on_the_results": {"notes": ["The crystal was relaxed again in BEEF-vdW, without spin, as its ground state had no moments, and its volume grew by 2.7%.", "Formation energy: −0.686 eV per atom, with a spread of 0.085, from hcp Ru (space group P6_3/mmc), hcp Ti (space group P6_3/mmc) and Ge (space group Fd-3m)."], "on_the_method": {"uncertainty_of_the_calculation": {"formation energy": "0.09 eV per atom"}}}, "run_times": {"this_calculation": ["VASP, BEEF-vdW single point (4 atoms, 5×5×5 k-mesh, light settings): 18 s on 16 vCPUs (AMD EPYC).", "The learned potential PET-OMat, finite-difference Hessian to precondition DFT's relaxation, 2 runs (4 atoms): 11 to 20 s each on 4 vCPUs (Intel Xeon).", "VASP, BEEF-vdW relaxation, 2 runs (4 atoms, 3 steps): 78 s (7×7×7 k-mesh) and 2.5 min (2,000 k-points) on 16 vCPUs (AMD EPYC).", "VASP, BEEF-vdW single point with its error ensemble, 4 runs: from 20 s (2 atoms, 13×13×13 k-mesh) to 56 s (4 atoms, 2,000 k-points) on 16 vCPUs, summing to 2.2 min.", "Together these used 1.7 vCPU-hours."]}}